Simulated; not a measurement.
{"film": "amorphous In–Ga–Zn oxide (In:Ga:Zn = 3:1:2)", "defect": "an oxygen vacancy", "method": "Plane-wave PAW DFT in VASP 6.6.1, with the potentials In_d, Ga_d_GW, Zn, O and H, at 450 eV, in a periodic amorphous cell of about 72 metal atoms, made self-consistent at the one k-point (¼, ¼, ¼). Each run begins with a rough one in PBEsol, which in a charged cell gives a BRMIX warning, as it starts from neutral atoms. Every run is a single point at a structure that r²SCAN relaxed in our DFT code, in a cell that a learned potential had quenched. A defect's structure is a minimum from a search about one site. It needn't be the lowest there, nor its charge the stable one. The cell has one defect for about 100 O, and a uniform background cancels any charge. Its O are matched to the perfect film's by the least movement, which also names any vacant site, and a distance from the defect is from the nearest of that site and its H. r²SCAN and LAK are meta-GGAs, and HSE06 is a screened hybrid. A shift is a core electron's binding energy, as XPS sees it, less its element's mean in the perfect cell. An initial-state shift has no hole, and is that of the depth of r²SCAN's 1s level, for the metals too. A shift with the hole comes from the cost in total energy of taking an electron from one atom's O 1s, In 3d, Ga 2p or Zn 2p shell and out of the cell, while the valence electrons relax, without spin, and the atoms and the other core electrons are held. That cost less the 1s level's depth is set against its mean over eight O, or two atoms of that metal, drawn at random from the perfect cell, and the difference is added to the initial-state shift. A defect's cell is aligned with the perfect one on the levels of the half of the atoms that lie furthest from the defect. The atoms described are any hydroxyl's O, the nearest metal to any H on metal and, where electrons are trapped, the nearby metal or pair of metals whose spheres gain most s electrons in r²SCAN. Beside an H, those must also match the metals that hold the electrons in our DFT code. If that leaves no O or no metal, the most changed one is added, which is that within 4 Å whose 1s level the defect moves most, up or down. In, Ga and Zn count as bonded to O within 2.65, 2.35 and 2.5 Å, and to H within 2.45, 2.2 and 2.25, and H to O within 1.3.", "film's_making": "The film is modelled by 7 cubic, periodic and stoichiometric cells of 168 atoms, with no surface and no hydrogen of their own. A learned potential cooled each from a melt, at 10 K/ps from 1,900 to 700 K, at no pressure. 1 more of this film's cells was dropped for beginning to crystallise. r²SCAN relaxed the cells to zero pressure, though a cube keeps a shear stress of about 1 GPa, and aged them: it put a vacancy (neutral, and +2) or a proton at each O, or a hydride beside each metal atom, relaxed, undid that and relaxed again, and kept any form that was over 0.04 eV lower with no O–O or metal–metal bond. A wider search can still find lower ones. A sputtered or ALD film isn't made so, and its structure may differ.", "known_errors": "An initial-state shift can have the wrong sign beside a defect: in our first 450 or so defects, r²SCAN's hole added 0.4 to 1.0 eV at a hydroxyl, and took 0.3 to 1.0 eV from a metal with trapped electrons, 0.2 ± 0.1 from a hydride's metal and 0.1 ± 0.2 from an O beside a vacancy. Beside a charged defect that was alone, with no free carriers, the shifts would be roughly 0.2 eV higher for each positive charge and lower for each negative one, which can be 100% of them, and that isn't added. The few drawn atoms leave the zero of the shifts with a hole unsure by about 0.04 eV, or 8% of a shift of 0.5 eV. In five defects' cells, a cutoff of 600 eV or four k-points moved r²SCAN's shifts by at most 0.01 eV, or 2% of their mean size. Between gases, such shifts were within about 5% of those of PySCF with all electrons, though each metal had only two or three gases. No larger cell was tried, and no second code has repeated a film.", "lab_check": "Against hydroxyls' measured O 1s shifts in eight crystalline hydroxides and oxyhydroxides, r²SCAN's were 14% (0.16 eV) off on average, mostly too small, which passes our bar of 25%. LAK's and HSE06's were 12% off. In amorphous InGaZnO₄, ZnGa₂O₄ and ZnAl₂O₄, seven separations of O 1s from a metal's line, less the same in that metal's own oxide, were 92% (0.23 eV) off in r²SCAN, which misses that bar, though the sources themselves scatter by 0.1 to 0.3 eV. The shifts of metal–metal bonds in GaSe and InSe had the right sign and were 33% too small, but are too few for a test. No shift at a vacancy or a hydride was checked.", "series": "XPS shifts: oxygen vacancies in amorphous In–Ga–Zn oxide (In:Ga:Zn = 3:1:2)", "cell": {"name": "cell 5, site 165", "atoms_with_no_defect": "In36 Ga12 Zn24 O96", "side_Å": 13.01, "film's_density_g/cm³": 6.19}, "charge": "+2", "metals_about_the_vacant_site_in_the_perfect_film": "InGaZn2", "atoms_within_4_Å_of_the_defect_or_described_below,_by_their_numbers_in_this_cell,_xyz_in_Å": "the vacant site: 0.00 0.00 0.00; Zn 64: -0.24 2.15 -1.50; O 139: -0.99 -1.48 2.18; Zn 48: 2.58 1.20 0.31; O 112: -0.94 1.65 2.16; O 121: 0.25 0.74 -2.82; O 100: 1.47 2.50 -0.63; Ga 44: -1.98 0.09 2.37; In 5: -0.47 -2.67 -1.56; O 105: -1.97 2.41 -0.52; O 164: 1.41 -2.05 -2.16; O 147: -2.02 -1.38 -2.26; O 78: 0.72 -3.30 0.15; In 23: 2.61 -2.11 -0.49; O 117: 2.06 1.76 2.15; Ga 43: -3.19 -1.34 -0.54; O 102: 3.51 -0.25 -0.35; O 136: -3.31 -0.48 1.20; O 91: -2.18 -2.93 -0.30; Ga 37: -1.85 3.08 1.22; Zn 56: 0.49 1.53 3.48", "about_this_form": ["The film doesn't go back once this defect is undone, so its changes include a lasting rearrangement."], "atoms": [{"line": "O 1s of atom 112", "is": "the most changed O within 4 Å", "neighbours_(and_how_many_O_each_metal_has)": "Ga at 1.89 Å (4 O), Zn at 1.95 Å (4 O), Ga at 1.95 Å (5 O)", "from_the_defect_Å": 2.87, "in_the_perfect_film": "Ga at 1.87 Å (4 O), Zn at 1.99 Å (4 O), Zn at 2.14 Å (4 O), Ga at 2.14 Å (5 O)", "moved_from_there_Å": 0.16, "initial-state_shift_in_r²SCAN_eV": -0.05, "of_which_the_change_from_the_perfect_film_eV": -0.66, "shift_with_the_hole_eV": {"r²SCAN": 0.07, "LAK": 0.08, "HSE06": 0.05}}, {"line": "Zn 2p of atom 48", "is": "the most changed metal within 4 Å", "neighbours": "O at 1.85, 1.94, 1.99 and 2.28 Å; nearest metal Zn at 2.78 Å", "from_the_defect_Å": 2.86, "in_the_perfect_film": "O at 1.87, 1.97, 1.98 and 2.01 Å; nearest metal Zn at 2.85 Å", "moved_from_there_Å": 0.92, "initial-state_shift_in_r²SCAN_eV": 0.48, "of_which_the_change_from_the_perfect_film_eV": 0.54, "shift_with_the_hole_eV": {"r²SCAN": 0.48, "LAK": 0.51, "HSE06": 0.49}}], "other_atoms_within_4_Å": {"columns": "the atom (and its neighbours), its distance from the defect in Å, its initial-state shift in r²SCAN, and the change in that from the perfect film, in eV", "rows": ["Zn 64 (4 O, was 5 O) 2.63 -0.15 -0.02", "O 139 (In2Ga) 2.81 -0.30 0.08", "O 121 (In2Zn) 2.92 0.02 -0.02", "O 100 (GaZn3) 2.96 0.01 0.22", "Ga 44 (4 O) 3.09 -0.24 -0.32", "In 5 (5 O) 3.13 0.42 0.03", "O 105 (GaZn2, was InGaZn2) 3.15 -0.47 -0.25", "O 164 (In2Ga) 3.29 0.23 -0.20", "O 147 (In2GaZn) 3.33 0.21 -0.03", "O 78 (In2Zn2) 3.38 0.17 0.32", "In 23 (5 O, was 4 O) 3.39 0.11 0.03", "O 117 (GaZn3) 3.46 0.62 -0.09", "Ga 43 (5 O) 3.51 0.00 0.08", "O 102 (InZn2) 3.54 0.03 0.20", "O 136 (In2Ga2) 3.55 -0.02 -0.20", "O 91 (In2Ga, was In2GaZn) 3.66 -0.01 -0.02", "Ga 37 (5 O) 3.80 -0.08 -0.27", "Zn 56 (4 O) 3.83 0.09 -0.18"]}, "initial-state_shifts_in_r²SCAN_of_the_cell's_95_O": {"mean_change_from_the_perfect_film_of_the_12_within_4_Å_eV": -0.05, "greatest_eV": {"here": 0.74, "at_the_same_sites_in_the_perfect_film": 0.76}, "number_over_+0.8_eV": {"here": 0, "at_the_same_sites_in_the_perfect_film": 0}}, "rough_addition_to_the_shifts_beside_the_defect_if_it_were_alone,_with_no_background_or_free_carriers,_as_a_point_charge_in_the_film's_calculated_static_permittivity_eV": 0.37, "mean_seconds_for_one_hole_on_16_vCPUs,_with_the_last_two_starting_from_r²SCAN's_orbitals": {"the start in PBEsol": 268, "r²SCAN": 468, "LAK": 651, "HSE06": 2835}, "run_times": ["r²SCAN ground state, with core levels and field gradients, in VASP, 2 runs (167 to 168 atoms): 540 to 627 s each on 16 vCPUs (AMD EPYC, Intel Xeon).", "single points with a core hole in r²SCAN, then LAK, then HSE06, in VASP, 2 runs (167 atoms): 3,892 to 4,556 s each on 16 vCPUs (AMD EPYC).", "LAK ground state, with core levels and field gradients, in VASP (167 atoms): 721 s on 16 vCPUs (Intel Xeon).", "HSE06 ground state, with core levels and field gradients, in VASP (167 atoms): 2,200 s on 16 vCPUs (Intel Xeon)."]}